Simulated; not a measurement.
{"formula": "RaLa2MnS5", "space_group": "I4/mcm", "property": "magnetocrystalline anisotropy and orbital moments", "method": {"name": "r²SCAN with spin–orbit coupling, in the projected form, by second variation", "program": "dft", "known_error": "On insulators with first-row d³ or high-spin d⁵ ions in our tests, it missed the measured anisotropy by up to 0.35 meV per magnetic atom. On eight of those in the DFT code, second variation missed by up to 0.13 meV, which was half of that crystal's measured value, and gave the wrong sign for one with a tiny anisotropy. r²SCAN has no unique form for spins that can tilt. On 60 random magnets with small cells, in the DFT code but with older PAW data and coarser k-meshes, the spin–orbit part in its multicollinear form, which we trust less, differed from the projected form's by a median of 21%, and had the other sign for 6. In the projected form, second variation came within 10% of self-consistent runs for 56 of the 58 of those that had both."}, "notes": ["With so heavy an element, second variation can be a third off a self-consistent result.", "The anisotropy is for 0 K, and includes the dipolar energy. We haven't tested the orbital moments against measurements.", "An element's sites are numbered as they come in the structure.", "The remaining notes are on the crystal's structure and ground state.", "Nearly all the compounds of Ra from which the hull is built are copies of like elements' compounds, so a missing competing phase is likelier than usual.", "Without a U, the gap in r²SCAN+rVV10 of a compound with moments on an open d shell can be several times too narrow.", "r²SCAN+rVV10 can choose the wrong magnetic order, or give one to a crystal that really has none."], "caution": "Some of these results are doubtful; see the notes after them.", "values": {"anisotropy_constant_MJ_per_m3": 0.067, "anisotropy_energy_meV_per_magnetic_atom": 0.094, "easy_axis": "c", "direction_is_clear_of_the_known_error": false, "orbital_moments_μB": {"spins along c": {"Mn": 0.006}, "spins along a": {"Mn": 0.008}}}, "structure": {"cell": {"a": 8.026, "c": 13.847}, "sites": [["Ra", "4a", 0, 0, 0.25], ["La", "8h", 0.1625, 0.6625, 0], ["Mn", "4b", 0, 0.5, 0.25], ["S", "4c", 0, 0, 0], ["S", "16l", 0.15, 0.65, 0.3658]], "relaxed_in": "r²SCAN+rVV10", "starting_structure": "a guess, made by putting other elements into another crystal's structure, with its cell estimated from like compounds, by learned potentials and a fit to DFT's volumes"}, "ground_state": {"method": "r²SCAN+rVV10", "program": "dft", "energy_above_hull_meV_per_atom": 0, "magnetic_order": "antiferromagnetic"}, "notes_on_the_results": {"notes": ["In the calculated order, spins are opposed in all of the Mn–Mn pairs at 5.68 Å and in all at 6.92 Å. The real crystal's pattern can be another.", "Spin–orbit coupling is added to the collinear state by second variation. In r²SCAN the spin moments within atomic spheres are Mn ±4.00, S2 ±0.03 μB. Without spin–orbit coupling, and on a rough k-mesh, the gap is about 1.7 eV.", "The easy axis comes out as c. Spins at right angles to it, along a, cost 0.094 meV per magnetic atom more, so K = 0.067 MJ/m³, to within about 0.011 from the k-points and their smearing. In our tests on insulators semilocal functionals have missed by as much as this K, so which direction is easiest is in some doubt.", "In meV per magnetic atom, the energy along a less that along c is made of +0.085 from spin–orbit coupling in second variation and +0.009 from the dipolar fields between the atoms (without a sample's shape). Half the change in each element's spin–orbit energy is Ra +0.004, La +0.046, Mn +0.044, S −0.010. That splits what two elements cause together equally between them, and would add up to the first part if second order were exact.", "Orbital moments are means over a site's atoms, projected on orthogonalised (Löwdin) atomic orbitals, in second variation, and positive where parallel to the atom's spin.", "The dipolar part is summed over the spin density of the run without spin–orbit coupling. It leaves out each atom's field on itself, taking an atom to be all the points that lie nearest to it. With touching spheres as the atoms, it would be +0.001 meV per magnetic atom, in place of +0.009.", "In its projected form, r²SCAN sees the spin density only along the direction that is being tested, so a tilt of the spins away from that direction has no exchange field.", "The finest k-mesh has 216 points, with a smearing of 0.05 eV. The directions are compared by their free energies at that smearing. The PAW data and the cutoff, of 528 eV, are the defaults of the DFT code."]}, "run_times": {"this_property": ["r²SCAN single point (18 atoms, 3×3×3 k-mesh, spin-polarised): 27 s on 4 vCPUs (Intel Xeon).", "NumPy and SciPy, dipolar sum over the spin density: 22 s on 4 vCPUs (Intel Xeon).", "r²SCAN single point with force-theorem magnetic anisotropy, continued from the converged state (18 atoms, 3×3×3 k-mesh, 6×6×6 k-mesh for the non-self-consistent bands, spin-polarised): 3.1 min on 4 vCPUs (Intel Xeon).", "Together these used 16 vCPU-minutes."]}}